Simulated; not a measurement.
{"formula": "MgAu2Ga2", "space_group": "P6_3/mmc", "property": "Bader charges", "method": {"name": "r²SCAN, with Bader's analysis of the density", "program": "our DFT code", "known_error": "In our tests on over 100 crystals, our DFT code's and VASP's mean charges of an element differed by 0.01 e in the median, and by about 0.3 e at most, in perchlorates, where our DFT code's match a calculation with all the electrons."}, "notes": ["A Bader charge is not an oxidation state: in a salt it's usually smaller, and in an alloy it also counts how the atoms share the space.", "Our own script averages the atoms' charges, and gives any maximum of the density on a bond between two like atoms of a non-metal or metalloid to those atoms.", "Electrons between the atoms, as in an electride, count as an atom's unless the density has a maximum there.", "The values leave out spin–orbit coupling."], "structure": {"cell": {"a": 4.313, "c": 12.184}, "sites": [["Mg", "2b", 0, 0, 0.25], ["Au", "4f", "1/3", "2/3", 0.1348], ["Ga", "4f", "1/3", "2/3", 0.5782]], "relaxed_in": "r²SCAN", "starting_structure": "a calculated one, made by putting other elements into a structure from the Materials Project or the Crystallography Open Database and relaxing it with the learned potential PET-OMat"}, "values": {"mean_charges_e": {"Mg": 1.61, "Au": -1.33, "Ga": 0.52}, "mean_basin_volumes_Å3": {"Mg": 6.5, "Au": 28.8, "Ga": 17.0}}, "ground_state": {"method": "r²SCAN", "program": "our DFT code", "energy_above_hull_meV_per_atom": 22, "magnetic_order": "none"}, "run_times": {"this_property": ["Our DFT code, r²SCAN single point with Bader charges (10 atoms, 576 k-points): 26 s on 4 vCPUs (AMD EPYC)."]}}